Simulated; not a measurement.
{"formula": "Ba3SrIn4", "space_group": "P4/mmm", "property": "electric field gradients and quadrupole couplings", "method": {"name": "r²SCAN", "program": "dft", "known_error": "In our tests on 74 crystals, none a known magnet or with a U, 83 quadrupole couplings lay typically 10% from the measured ones, but small ones can be far off, and in four salts with nearly degenerate d orbitals Fe's Mössbauer splittings were mostly 1.6 to 3 times too large."}, "notes": ["The gradients are for atoms at rest. Vzz is the tensor's principal value of largest size. A coupling is the size of eQVzz/h, for the isotope's tabulated quadrupole moment Q (Stone, IAEA, INDC(NDS)-0833, 2021). A site's number counts its element's sites in the structure's order.", "Spin–orbit coupling is left out, which can move the gradients at and beside In. In our tests it moved some heavy elements' by next to nothing, and Bi's in Bi₂Se₃ by over half.", "The gradients are those of the magnetic state, whose order, uneven filling of the orbitals or slight distortion can give a site a gradient or an asymmetry that the structure's symmetry forbids. Where it makes a site's atoms differ, the largest is given. An NQR line leaves out the hyperfine field of that order, which would split it."], "caution": "Some of these results are doubtful; see the notes after them.", "values": {"sites": {"Ba1": {"Vzz_1e21_V_per_m2": -0.22, "asymmetry": 0.0, "isotope": "137Ba", "quadrupole_coupling_size_MHz": 1.23, "highest_NQR_line_MHz": 0.617}, "Ba2": {"Vzz_1e21_V_per_m2": -2.42, "asymmetry": 0.0, "isotope": "137Ba", "quadrupole_coupling_size_MHz": 13.8, "highest_NQR_line_MHz": 6.91}, "Sr": {"Vzz_1e21_V_per_m2": 2.02, "asymmetry": 0.0, "isotope": "87Sr", "quadrupole_coupling_size_MHz": 14.9, "highest_NQR_line_MHz": 2.49}, "In1": {"Vzz_1e21_V_per_m2": -0.18, "asymmetry": 0.0, "Vzz_axis": "along c", "isotope": "115In", "quadrupole_coupling_size_MHz": 3.41, "highest_NQR_line_MHz": 0.568}, "In2": {"Vzz_1e21_V_per_m2": -1.31, "asymmetry": 0.0, "Vzz_axis": "along c (towards a neighbouring In)", "isotope": "115In", "quadrupole_coupling_size_MHz": 24.5, "highest_NQR_line_MHz": 4.08}}}, "structure": {"cell": {"a": 4.228, "c": 16.958}, "sites": [["Ba", "1a", 0, 0, 0], ["Ba", "2g", 0, 0, 0.2566], ["Sr", "1b", 0, 0, 0.5], ["In", "2h", 0.5, 0.5, 0.1254], ["In", "2h", 0.5, 0.5, 0.391]], "relaxed_in": "r²SCAN", "starting_structure": "a calculated one from the Alexandria database"}, "ground_state": {"method": "r²SCAN", "program": "dft", "energy_above_hull_meV_per_atom": 41, "magnetic_order": "antiferromagnetic"}, "notes_on_the_results": {"notes": ["At In1, a coarser mesh of k-points changes the gradient by 19%.", "By Löwdin's projections, In1's p orbital along the axis of Vzz holds 0.67 electrons, and the two across it 0.67 each on average; In2's p orbital along the axis of Vzz holds 0.69 electrons, and the two across it 0.69 each on average. These counts move charge from anions to cations, so they compare only between sites with like neighbours, and to about 0.03 electron. In our tests an imbalance of under 0.2 electron followed the gradient poorly.", "At Ba1, Ba2 and Sr, a coarser mesh of k-points may change the gradient by up to a quarter, or by 0.04 × 10²¹ V/m² where it is small.", "The remaining notes are on the crystal's structure and ground state.", "Only some starts reach its moments, and DFT often gives such a metal moments that the real one lacks, so this one's may not be real."]}, "run_times": {"this_property": ["r²SCAN single point with electric field gradients, 2 runs (16 atoms, spin-polarised): 96 s (144 k-points) and 3.5 min (324 k-points) on 16 vCPUs (AMD EPYC).", "r²SCAN single point (16 atoms, 144 k-points, spin-polarised): 1.7 min on 16 vCPUs (AMD EPYC).", "Together these used 1.8 vCPU-hours."]}}